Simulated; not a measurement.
{"material": "amorphous Si₀.₆Zr₀.₄O₁.₇₁N₀.₁₉ on 4H-SiC", "family": "amorphous insulators on GaN and silicon carbide", "design": {"channel": "4H-SiC", "host": "Si", "guest": "Zr", "share": 0.4, "nitrogen": 0.1}, "what": "one periodic stack of amorphous Si₀.₆Zr₀.₄O₁.₇₁N₀.₁₉ and 4H-SiC(0001), with two interfaces", "formula": "Zr14C120H24N8O70Si141", "method": "Quenched from the melt with the learned potential PET-MAD, and partly relaxed in r²SCAN with the channel's inner planes held. The barriers use this stack's line-up, HSE06 edges for the channel, and dielectric-dependent PBE0 edges for the vibrating glass. The channel is two mirrored halves, whose backs are capped with hydrogen and face each other across a gap.", "check_against_measurements": {"summary": "Barriers for holes were compared with 18 photoemission values from three groups, mostly of simple oxides on GaN. A change of insulator within one group's values was 0.63 eV off, against 1.03 eV for predicting no change, but among the metal oxides alone it was hardly better than predicting no change. Barriers for electrons failed the same check (1.6 eV off, no better than no change), and oxynitrides, the interface's own dipole and the other properties are unchecked.", "properties": {"barrier for holes": {"bar": "missed, with an error in a change of 0.63 eV, where 0.5 was allowed and predicting no change gives 1.03", "least_change_taken_as_resolved": "0.65 eV"}}, "failed": {"barrier for electrons": "an error in a change of 1.63 eV, against a bar of 0.50 and 1.60 for predicting no change"}}, "known_limit": "Against 12 measured cases on GaN and SiC, ten of this method's conduction edges were within about 0.8 eV, as often high as low. MgO's was about 3 eV too low, and that of an oxide of Al and Ti 1.5 eV too high. So a change in the barrier for electrons between insulators was no better than predicting none.", "caveats": ["By our own rule, a cell is partly crystallised if its cations' strongest Bragg peak is over half a perfect crystal's. Glassy ones have 0.15 to 0.4 of it, and some lie between.", "The hybrid's gaps of these glasses can miss those of real films by about 2 eV either way. Silica's is 9.9 eV against a measured 8.9 (Afanas'ev and Stesmans, 2000), and MgO's barriers on GaN are 2.3 eV for holes and 0.1 for electrons, against a measured 1.2 and 2.8 (Supardan and colleagues, 2019)."], "against_photoemission": "This very pair wasn't compared. In the check's SiO₂ on 4H-SiC, the insulator's conduction edge over the channel's valence edge is 0.13 eV above one group's measured value, and the barrier for holes is 0.88 eV above one group's measured value. Nitrogen moves the valence edge, and this design may miss by another amount.", "quench_ps": 13.8, "partly_crystallised": false, "strongest_bragg_peak_of_the_cations": 0.241, "barriers_ev": {"electrons": 1.165, "holes": 2.334}, "r2scan_gap_at_one_k_point_ev": 2.605, "largest_force_left_ev_angstrom": 0.144, "structure_from_learned_potential": {"lattice_angstrom": [[9.228, 5.328, 0.0], [-9.228, 5.328, 0.0], [0.0, 0.0, 45.446]], "sites_fractional": [["Si", 0.0063, 0.5061, 0.6046], ["Si", 0.1612, 0.8316, 0.603], ["Si", 0.9956, 0.9991, 0.6043], ["Si", 0.1699, 0.3316, 0.6033], ["Si", 0.3342, 0.6759, 0.6003], ["Si", 0.3317, 0.1669, 0.6018], ["Si", 0.4982, 0.5127, 0.6037], ["Si", 0.6674, 0.8407, 0.6021], ["Si", 0.4985, 0.0042, 0.6027], ["Si", 0.6661, 0.3399, 0.6046], ["Si", 0.8308, 0.6677, 0.5999], ["Si", 0.8328, 0.1704, 0.6013], ["C", 0.1651, 0.6703, 0.5879], ["C", 0.3305, 0.9996, 0.5897], ["C", 0.1641, 0.1647, 0.5889], ["C", 0.3305, 0.503, 0.5891], ["C", 0.5028, 0.8401, 0.5877], ["C", 0.4987, 0.3405, 0.5906], ["C", 0.6648, 0.6718, 0.5888], ["C", 0.8344, 0.0039, 0.5884], ["C", 0.6656, 0.1729, 0.589], ["C", 0.8352, 0.5008, 0.5896], ["C", 0.9988, 0.8362, 0.5886], ["C", 0.0034, 0.3364, 0.5907], ["Si", 0.1658, 0.6672, 0.5472], ["Si", 0.3327, 0.9993, 0.5477], ["Si", 0.1656, 0.1659, 0.5476], ["Si", 0.3327, 0.4999, 0.5476], ["Si", 0.5009, 0.835, 0.547], ["Si", 0.5, 0.3351, 0.5482], ["Si", 0.6657, 0.6675, 0.5473], ["Si", 0.8336, 0.0004, 0.5474], ["Si", 0.6663, 0.1679, 0.5477], ["Si", 0.8339, 0.4994, 0.5479], ["Si", 0.0003, 0.8343, 0.5474], ["Si", 0.0009, 0.3342, 0.5481], ["C", 0.1667, 0.5, 0.5339], ["C", 0.3333, 0.8333, 0.5339], ["C", 0.1667, 1.0, 0.5339], ["C", 0.3333, 0.3333, 0.5339], ["C", 0.5, 0.6667, 0.5339], ["C", 0.5, 0.1667, 0.5339], ["C", 0.6667, 0.5, 0.5339], ["C", 0.8333, 0.8333, 0.5339], ["C", 0.6667, 1.0, 0.5339], ["C", 0.8333, 0.3333, 0.5339], ["C", 0.0, 0.6667, 0.5339], ["C", 0.0, 0.1667, 0.5339], ["Si", 0.1667, 0.5, 0.4922], ["Si", 0.3333, 0.8333, 0.4922], ["Si", 0.1667, 1.0, 0.4922], ["Si", 0.3333, 0.3333, 0.4922], ["Si", 0.5, 0.6667, 0.4922], ["Si", 0.5, 0.1667, 0.4922], ["Si", 0.6667, 0.5, 0.4922], ["Si", 0.8333, 0.8333, 0.4922], ["Si", 0.6667, 1.0, 0.4922], ["Si", 0.8333, 0.3333, 0.4922], ["Si", 0.0, 0.6667, 0.4922], ["Si", 0.0, 0.1667, 0.4922], ["C", 0.1667, 0.6667, 0.4783], ["C", 0.3333, 0.0, 0.4783], ["C", 0.1667, 0.1667, 0.4783], ["C", 0.3333, 0.5, 0.4783], ["C", 0.5, 0.8333, 0.4783], ["C", 0.5, 0.3333, 0.4783], ["C", 0.6667, 0.6667, 0.4783], ["C", 0.8333, 0.0, 0.4783], ["C", 0.6667, 0.1667, 0.4783], ["C", 0.8333, 0.5, 0.4783], ["C", 0.0, 0.8333, 0.4783], ["C", 0.0, 0.3333, 0.4783], ["Si", 0.1667, 0.6667, 0.4368], ["Si", 0.3333, 0.0, 0.4368], ["Si", 0.1667, 0.1667, 0.4368], ["Si", 0.3333, 0.5, 0.4368], ["Si", 0.5, 0.8333, 0.4368], ["Si", 0.5, 0.3333, 0.4368], ["Si", 0.6667, 0.6667, 0.4368], ["Si", 0.8333, 0.0, 0.4368], ["Si", 0.6667, 0.1667, 0.4368], ["Si", 0.8333, 0.5, 0.4368], ["Si", 0.0, 0.8333, 0.4368], ["Si", 0.0, 0.3333, 0.4368], ["C", 1.0, 0.5, 0.4231], ["C", 0.1667, 0.8333, 0.4231], ["C", 0.0, 0.0, 0.4231], ["C", 0.1667, 0.3333, 0.4231], ["C", 0.3333, 0.6667, 0.4231], ["C", 0.3333, 0.1667, 0.4231], ["C", 0.5, 0.5, 0.4231], ["C", 0.6667, 0.8333, 0.4231], ["C", 0.5, 1.0, 0.4231], ["C", 0.6667, 0.3333, 0.4231], ["C", 0.8333, 0.6667, 0.4231], ["C", 0.8333, 0.1667, 0.4231], ["Si", 1.0, 0.5, 0.3814], ["Si", 0.1667, 0.8333, 0.3814], ["Si", 0.0, 0.0, 0.3814], ["Si", 0.1667, 0.3333, 0.3814], ["Si", 0.3333, 0.6667, 0.3814], ["Si", 0.3333, 0.1667, 0.3814], ["Si", 0.5, 0.5, 0.3814], ["Si", 0.6667, 0.8333, 0.3814], ["Si", 0.5, 1.0, 0.3814], ["Si", 0.6667, 0.3333, 0.3814], ["Si", 0.8333, 0.6667, 0.3814], ["Si", 0.8333, 0.1667, 0.3814], ["C", 0.1667, 0.6667, 0.3675], ["C", 0.3333, 0.0, 0.3675], ["C", 0.1667, 0.1667, 0.3675], ["C", 0.3333, 0.5, 0.3675], ["C", 0.5, 0.8333, 0.3675], ["C", 0.5, 0.3333, 0.3675], ["C", 0.6667, 0.6667, 0.3675], ["C", 0.8333, 0.0, 0.3675], ["C", 0.6667, 0.1667, 0.3675], ["C", 0.8333, 0.5, 0.3675], ["C", 0.0, 0.8333, 0.3675], ["C", 0.0, 0.3333, 0.3675], ["H", 0.1667, 0.6667, 0.344], ["H", 0.3333, 0.0, 0.344], ["H", 0.1667, 0.1667, 0.344], ["H", 0.3333, 0.5, 0.344], ["H", 0.5, 0.8333, 0.344], ["H", 0.5, 0.3333, 0.344], ["H", 0.6667, 0.6667, 0.344], ["H", 0.8333, 0.0, 0.344], ["H", 0.6667, 0.1667, 0.344], ["H", 0.8333, 0.5, 0.344], ["H", 0.0, 0.8333, 0.344], ["H", 0.0, 0.3333, 0.344], ["Si", 0.9994, 0.5055, 0.9976], ["Si", 0.1714, 0.8386, 0.0009], ["Si", 0.0054, 0.0058, 0.0001], ["Si", 0.172, 0.3358, 1.0], ["Si", 0.3355, 0.6657, 0.0008], ["Si", 0.3363, 0.1699, 0.0009], ["Si", 0.5041, 0.5039, 0.999], ["Si", 0.6715, 0.8345, 0.9963], ["Si", 0.5047, 0.005, 0.9999], ["Si", 0.6692, 0.3335, 0.0012], ["Si", 0.8361, 0.6711, 0.001], ["Si", 0.833, 0.1667, 0.0004], ["C", 0.1678, 0.6681, 0.0138], ["C", 0.3383, 0.0041, 0.0141], ["C", 0.17, 0.1697, 0.0151], ["C", 0.3369, 0.5008, 0.014], ["C", 0.5045, 0.8359, 0.0122], ["C", 0.5034, 0.3367, 0.0134], ["C", 0.6691, 0.6703, 0.0134], ["C", 0.835, 0.001, 0.013], ["C", 0.6696, 0.1685, 0.0153], ["C", 0.8343, 0.5026, 0.0138], ["C", 0.003, 0.8373, 0.0138], ["C", 0.0021, 0.337, 0.0117], ["Si", 0.1664, 0.6664, 0.0552], ["Si", 0.3343, 0.0006, 0.0555], ["Si", 0.167, 0.1671, 0.0558], ["Si", 0.334, 0.4999, 0.0554], ["Si", 0.5014, 0.834, 0.0546], ["Si", 0.5005, 0.3342, 0.0553], ["Si", 0.6668, 0.6676, 0.055], ["Si", 0.8331, 0.9997, 0.0549], ["Si", 0.6671, 0.1667, 0.056], ["Si", 0.8337, 0.5004, 0.0554], ["Si", 0.0004, 0.8341, 0.0554], ["Si", 0.0004, 0.3343, 0.0546], ["C", 0.1667, 0.5, 0.0691], ["C", 0.3333, 0.8333, 0.0691], ["C", 0.1667, 1.0, 0.0691], ["C", 0.3333, 0.3333, 0.0691], ["C", 0.5, 0.6667, 0.0691], ["C", 0.5, 0.1667, 0.0691], ["C", 0.6667, 0.5, 0.0691], ["C", 0.8333, 0.8333, 0.0691], ["C", 0.6667, 1.0, 0.0691], ["C", 0.8333, 0.3333, 0.0691], ["C", 0.0, 0.6667, 0.0691], ["C", 0.0, 0.1667, 0.0691], ["Si", 0.1667, 0.5, 0.1108], ["Si", 0.3333, 0.8333, 0.1108], ["Si", 0.1667, 1.0, 0.1108], ["Si", 0.3333, 0.3333, 0.1108], ["Si", 0.5, 0.6667, 0.1108], ["Si", 0.5, 0.1667, 0.1108], ["Si", 0.6667, 0.5, 0.1108], ["Si", 0.8333, 0.8333, 0.1108], ["Si", 0.6667, 1.0, 0.1108], ["Si", 0.8333, 0.3333, 0.1108], ["Si", 0.0, 0.6667, 0.1108], ["Si", 0.0, 0.1667, 0.1108], ["C", 0.1667, 0.6667, 0.1247], ["C", 0.3333, 0.0, 0.1247], ["C", 0.1667, 0.1667, 0.1247], ["C", 0.3333, 0.5, 0.1247], ["C", 0.5, 0.8333, 0.1247], ["C", 0.5, 0.3333, 0.1247], ["C", 0.6667, 0.6667, 0.1247], ["C", 0.8333, 0.0, 0.1247], ["C", 0.6667, 0.1667, 0.1247], ["C", 0.8333, 0.5, 0.1247], ["C", 0.0, 0.8333, 0.1247], ["C", 0.0, 0.3333, 0.1247], ["Si", 0.1667, 0.6667, 0.1662], ["Si", 0.3333, 0.0, 0.1662], ["Si", 0.1667, 0.1667, 0.1662], ["Si", 0.3333, 0.5, 0.1662], ["Si", 0.5, 0.8333, 0.1662], ["Si", 0.5, 0.3333, 0.1662], ["Si", 0.6667, 0.6667, 0.1662], ["Si", 0.8333, 0.0, 0.1662], ["Si", 0.6667, 0.1667, 0.1662], ["Si", 0.8333, 0.5, 0.1662], ["Si", 0.0, 0.8333, 0.1662], ["Si", 0.0, 0.3333, 0.1662], ["C", 1.0, 0.5, 0.1799], ["C", 0.1667, 0.8333, 0.1799], ["C", 0.0, 0.0, 0.1799], ["C", 0.1667, 0.3333, 0.1799], ["C", 0.3333, 0.6667, 0.1799], ["C", 0.3333, 0.1667, 0.1799], ["C", 0.5, 0.5, 0.1799], ["C", 0.6667, 0.8333, 0.1799], ["C", 0.5, 1.0, 0.1799], ["C", 0.6667, 0.3333, 0.1799], ["C", 0.8333, 0.6667, 0.1799], ["C", 0.8333, 0.1667, 0.1799], ["Si", 1.0, 0.5, 0.2216], ["Si", 0.1667, 0.8333, 0.2216], ["Si", 0.0, 0.0, 0.2216], ["Si", 0.1667, 0.3333, 0.2216], ["Si", 0.3333, 0.6667, 0.2216], ["Si", 0.3333, 0.1667, 0.2216], ["Si", 0.5, 0.5, 0.2216], ["Si", 0.6667, 0.8333, 0.2216], ["Si", 0.5, 1.0, 0.2216], ["Si", 0.6667, 0.3333, 0.2216], ["Si", 0.8333, 0.6667, 0.2216], ["Si", 0.8333, 0.1667, 0.2216], ["C", 0.1667, 0.6667, 0.2355], ["C", 0.3333, 0.0, 0.2355], ["C", 0.1667, 0.1667, 0.2355], ["C", 0.3333, 0.5, 0.2355], ["C", 0.5, 0.8333, 0.2355], ["C", 0.5, 0.3333, 0.2355], ["C", 0.6667, 0.6667, 0.2355], ["C", 0.8333, 0.0, 0.2355], ["C", 0.6667, 0.1667, 0.2355], ["C", 0.8333, 0.5, 0.2355], ["C", 0.0, 0.8333, 0.2355], ["C", 0.0, 0.3333, 0.2355], ["H", 0.1667, 0.6667, 0.259], ["H", 0.3333, 0.0, 0.259], ["H", 0.1667, 0.1667, 0.259], ["H", 0.3333, 0.5, 0.259], ["H", 0.5, 0.8333, 0.259], ["H", 0.5, 0.3333, 0.259], ["H", 0.6667, 0.6667, 0.259], ["H", 0.8333, 0.0, 0.259], ["H", 0.6667, 0.1667, 0.259], ["H", 0.8333, 0.5, 0.259], ["H", 0.0, 0.8333, 0.259], ["H", 0.0, 0.3333, 0.259], ["O", 0.0012, 0.5359, 0.7906], ["O", 0.4568, 0.1732, 0.869], ["Si", 0.9047, 0.6068, 0.7805], ["Si", 0.3034, 0.1463, 0.8024], ["O", 0.4004, 0.893, 0.8564], ["Si", 0.9855, 0.9327, 0.7809], ["O", 0.1843, 0.3231, 0.964], ["O", 0.8515, 0.842, 0.9051], ["O", 0.1371, 0.0635, 0.7923], ["O", 0.1828, 0.6034, 0.8947], ["N", 0.7329, 0.5055, 0.7937], ["Zr", 0.6629, 0.9799, 0.7746], ["O", 0.3462, 0.0395, 0.8187], ["O", 0.6589, 0.3528, 0.6405], ["O", 0.893, 0.9027, 0.6933], ["O", 0.3851, 0.8455, 0.9169], ["N", 0.9847, 0.9831, 0.6419], ["O", 0.4576, 0.5553, 0.7536], ["O", 0.8391, 0.2045, 0.8604], ["Si", 0.7084, 0.5537, 0.8293], ["O", 0.7939, 0.6012, 0.6893], ["O", 0.5368, 0.6905, 0.899], ["O", 0.9842, 0.0333, 0.8491], ["O", 0.0341, 0.5219, 0.6399], ["O", 0.7791, 0.9981, 0.7348], ["Si", 0.9878, 0.0614, 0.6745], ["O", 0.4789, 0.3839, 0.9001], ["Si", 0.0288, 0.5947, 0.8871], ["Si", 0.475, 0.0097, 0.6766], ["Zr", 0.9078, 0.1414, 0.8266], ["O", 0.9329, 0.1776, 0.9112], ["O", 0.8122, 0.7215, 0.8389], ["O", 0.3404, 0.8612, 0.6866], ["Si", 0.2632, 0.2355, 0.6593], ["Zr", 0.8255, 0.2059, 0.7187], ["O", 0.4965, 0.552, 0.6391], ["O", 0.7158, 0.4443, 0.8529], ["O", 0.1881, 0.1751, 0.9158], ["Si", 0.3745, 0.4481, 0.831], ["Zr", 0.8639, 0.9926, 0.9344], ["O", 0.5504, 0.6226, 0.6967], ["O", 0.9654, 0.3382, 0.7472], ["O", 0.3411, 0.54, 0.8075], ["Zr", 0.2119, 0.7118, 0.9412], ["O", 0.3414, 0.7009, 0.6351], ["Si", 0.8901, 0.5823, 0.9426], ["Si", 0.3767, 0.6147, 0.775], ["O", 0.0462, 0.6698, 0.6945], ["N", 0.0268, 0.0315, 0.9626], ["Si", 0.8487, 0.2453, 0.8947], ["O", 0.496, 0.1595, 0.6898], ["Si", 0.3512, 0.0123, 0.8541], ["Zr", 0.3956, 0.744, 0.8844], ["Zr", 0.6405, 0.3481, 0.8907], ["O", 0.9355, 0.1665, 0.6877], ["Zr", 0.206, 0.6617, 0.6675], ["Si", 0.6738, 0.0126, 0.6503], ["Si", 0.8429, 0.8906, 0.7281], ["O", 0.661, 0.1585, 0.7514], ["Zr", 0.6125, 0.3698, 0.6827], ["N", 0.6892, 0.8318, 0.9583], ["Si", 0.5803, 0.5791, 0.7299], ["O", 0.8944, 0.579, 0.7445], ["O", 0.8542, 0.9628, 0.791], ["O", 0.6419, 0.0262, 0.6855], ["O", 0.4027, 0.3647, 0.6771], ["O", 0.1995, 0.9925, 0.8681], ["O", 0.7452, 0.521, 0.921], ["O", 0.7095, 0.0859, 0.8095], ["O", 0.1403, 0.8141, 0.6395], ["O", 0.4152, 0.2229, 0.7759], ["O", 0.4786, 0.79, 0.7763], ["Si", 0.0568, 0.4312, 0.7764], ["O", 0.6743, 0.3154, 0.965], ["O", 0.7264, 0.7312, 0.7389], ["O", 0.2852, 0.5358, 0.6809], ["O", 0.8176, 0.153, 0.6374], ["O", 0.9761, 0.7784, 0.7878], ["O", 0.3263, 0.6532, 0.9652], ["O", 0.8385, 0.6722, 0.9642], ["O", 0.0252, 0.6896, 0.8609], ["O", 0.1837, 0.8482, 0.9652], ["O", 0.547, 0.5322, 0.8315], ["O", 0.2141, 0.5478, 0.7622], ["O", 0.6702, 0.8663, 0.6385], ["O", 0.3266, 0.16, 0.638], ["Si", 0.4287, 0.5335, 0.6722], ["Zr", 0.9639, 0.852, 0.8673], ["N", 0.5192, 0.0138, 0.6399], ["O", 0.8131, 0.3824, 0.7012], ["O", 0.8049, 0.1531, 0.9637], ["O", 0.2956, 0.4245, 0.8623], ["N", 0.9928, 0.5264, 0.9602], ["Zr", 0.3014, 0.2438, 0.8799], ["Si", 0.186, 0.1795, 0.9512], ["Si", 0.6683, 0.1718, 0.9494], ["O", 0.513, 0.5141, 0.9632], ["O", 0.0404, 0.3135, 0.8009], ["O", 0.8207, 0.666, 0.6355], ["O", 0.0141, 0.6829, 0.9167], ["N", 0.5929, 0.4274, 0.7281], ["N", 0.6881, 0.1969, 0.9127], ["Si", 0.8918, 0.5576, 0.7097], ["O", 0.9929, 0.9448, 0.745], ["O", 0.3252, 0.1749, 0.9649], ["O", 0.9076, 0.4245, 0.8913], ["Zr", 0.9601, 0.7797, 0.664], ["Zr", 0.6156, 0.3295, 0.7634], ["Zr", 0.6335, 0.6474, 0.9313], ["O", 0.1919, 0.3129, 0.6393], ["O", 0.1576, 0.1328, 0.6848], ["O", 0.5243, 0.0329, 0.9639], ["O", 0.3188, 0.2731, 0.8251]]}, "structure_after_r2scan": {"lattice_angstrom": [[9.228, 5.328, 0.0], [-9.228, 5.328, 0.0], [0.0, 0.0, 45.446]], "sites_fractional": [["Si", 0.0046, 0.5023, 0.6045], ["Si", 0.1601, 0.8282, 0.603], ["Si", 0.9943, 0.995, 0.6043], ["Si", 0.1683, 0.3284, 0.6032], ["Si", 0.3334, 0.6721, 0.6005], ["Si", 0.3303, 0.1639, 0.6019], ["Si", 0.497, 0.5085, 0.6037], ["Si", 0.6658, 0.8373, 0.6022], ["Si", 0.4967, 0.0007, 0.6026], ["Si", 0.6646, 0.3359, 0.6043], ["Si", 0.8289, 0.6638, 0.6001], ["Si", 0.831, 0.1669, 0.6016], ["C", 0.1646, 0.6672, 0.5881], ["C", 0.3291, 0.9971, 0.5897], ["C", 0.1631, 0.162, 0.589], ["C", 0.3295, 0.4999, 0.5893], ["C", 0.5012, 0.8367, 0.5878], ["C", 0.4975, 0.3372, 0.5906], ["C", 0.6636, 0.6689, 0.5889], ["C", 0.8332, 0.0011, 0.5886], ["C", 0.6644, 0.1696, 0.5891], ["C", 0.8338, 0.4978, 0.5896], ["C", 0.9972, 0.8323, 0.5888], ["C", 0.0015, 0.3329, 0.5908], ["Si", 0.1657, 0.6667, 0.5473], ["Si", 0.3323, 0.9988, 0.5477], ["Si", 0.1653, 0.1653, 0.5476], ["Si", 0.3324, 0.4993, 0.5476], ["Si", 0.5007, 0.8344, 0.5471], ["Si", 0.4997, 0.3345, 0.5482], ["Si", 0.6655, 0.6671, 0.5473], ["Si", 0.8336, 0.9999, 0.5475], ["Si", 0.6662, 0.1674, 0.5477], ["Si", 0.8338, 0.4988, 0.5479], ["Si", 0.0, 0.8336, 0.5475], ["Si", 0.0006, 0.3334, 0.5482], ["C", 0.1667, 0.5, 0.5339], ["C", 0.3333, 0.8333, 0.5339], ["C", 0.1667, 1.0, 0.5339], ["C", 0.3333, 0.3333, 0.5339], ["C", 0.5, 0.6667, 0.5339], ["C", 0.5, 0.1667, 0.5339], ["C", 0.6667, 0.5, 0.5339], ["C", 0.8333, 0.8333, 0.5339], ["C", 0.6667, 1.0, 0.5339], ["C", 0.8333, 0.3333, 0.5339], ["C", 0.0, 0.6667, 0.5339], ["C", 0.0, 0.1667, 0.5339], ["Si", 0.1667, 0.5, 0.4922], ["Si", 0.3333, 0.8333, 0.4922], ["Si", 0.1667, 1.0, 0.4922], ["Si", 0.3333, 0.3333, 0.4922], ["Si", 0.5, 0.6667, 0.4922], ["Si", 0.5, 0.1667, 0.4922], ["Si", 0.6667, 0.5, 0.4922], ["Si", 0.8333, 0.8333, 0.4922], ["Si", 0.6667, 1.0, 0.4922], ["Si", 0.8333, 0.3333, 0.4922], ["Si", 0.0, 0.6667, 0.4922], ["Si", 0.0, 0.1667, 0.4922], ["C", 0.1667, 0.6667, 0.4783], ["C", 0.3333, 0.0, 0.4783], ["C", 0.1667, 0.1667, 0.4783], ["C", 0.3333, 0.5, 0.4783], ["C", 0.5, 0.8333, 0.4783], ["C", 0.5, 0.3333, 0.4783], ["C", 0.6667, 0.6667, 0.4783], ["C", 0.8333, 0.0, 0.4783], ["C", 0.6667, 0.1667, 0.4783], ["C", 0.8333, 0.5, 0.4783], ["C", 0.0, 0.8333, 0.4783], ["C", 0.0, 0.3333, 0.4783], ["Si", 0.1667, 0.6667, 0.4368], ["Si", 0.3333, 0.0, 0.4368], ["Si", 0.1667, 0.1667, 0.4368], ["Si", 0.3333, 0.5, 0.4368], ["Si", 0.5, 0.8333, 0.4368], ["Si", 0.5, 0.3333, 0.4368], ["Si", 0.6667, 0.6667, 0.4368], ["Si", 0.8333, 0.0, 0.4368], ["Si", 0.6667, 0.1667, 0.4368], ["Si", 0.8333, 0.5, 0.4368], ["Si", 0.0, 0.8333, 0.4368], ["Si", 0.0, 0.3333, 0.4368], ["C", 1.0, 0.5, 0.4231], ["C", 0.1667, 0.8333, 0.4231], ["C", 0.0, 0.0, 0.4231], ["C", 0.1667, 0.3333, 0.4231], ["C", 0.3333, 0.6667, 0.4231], ["C", 0.3333, 0.1667, 0.4231], ["C", 0.5, 0.5, 0.4231], ["C", 0.6667, 0.8333, 0.4231], ["C", 0.5, 1.0, 0.4231], ["C", 0.6667, 0.3333, 0.4231], ["C", 0.8333, 0.6667, 0.4231], ["C", 0.8333, 0.1667, 0.4231], ["Si", 1.0, 0.5, 0.3814], ["Si", 0.1667, 0.8333, 0.3814], ["Si", 0.0, 0.0, 0.3814], ["Si", 0.1667, 0.3333, 0.3814], ["Si", 0.3333, 0.6667, 0.3814], ["Si", 0.3333, 0.1667, 0.3814], ["Si", 0.5, 0.5, 0.3814], ["Si", 0.6667, 0.8333, 0.3814], ["Si", 0.5, 1.0, 0.3814], ["Si", 0.6667, 0.3333, 0.3814], ["Si", 0.8333, 0.6667, 0.3814], ["Si", 0.8333, 0.1667, 0.3814], ["C", 0.1667, 0.6667, 0.3675], ["C", 0.3333, 0.0, 0.3675], ["C", 0.1667, 0.1667, 0.3675], ["C", 0.3333, 0.5, 0.3675], ["C", 0.5, 0.8333, 0.3675], ["C", 0.5, 0.3333, 0.3675], ["C", 0.6667, 0.6667, 0.3675], ["C", 0.8333, 0.0, 0.3675], ["C", 0.6667, 0.1667, 0.3675], ["C", 0.8333, 0.5, 0.3675], ["C", 0.0, 0.8333, 0.3675], ["C", 0.0, 0.3333, 0.3675], ["H", 0.1667, 0.6667, 0.344], ["H", 0.3333, 0.0, 0.344], ["H", 0.1667, 0.1667, 0.344], ["H", 0.3333, 0.5, 0.344], ["H", 0.5, 0.8333, 0.344], ["H", 0.5, 0.3333, 0.344], ["H", 0.6667, 0.6667, 0.344], ["H", 0.8333, 0.0, 0.344], ["H", 0.6667, 0.1667, 0.344], ["H", 0.8333, 0.5, 0.344], ["H", 0.0, 0.8333, 0.344], ["H", 0.0, 0.3333, 0.344], ["Si", 0.9982, 0.5017, 0.998], ["Si", 0.1703, 0.8353, 0.0008], ["Si", 0.0037, 0.0024, 0.0008], ["Si", 0.1707, 0.3329, 0.0002], ["Si", 0.3332, 0.6628, 0.001], ["Si", 0.3348, 0.1668, 0.0012], ["Si", 0.5026, 0.5007, 0.9995], ["Si", 0.6702, 0.8312, 0.9969], ["Si", 0.5024, 0.0013, 0.0003], ["Si", 0.6676, 0.3297, 0.0013], ["Si", 0.8344, 0.6667, 0.001], ["Si", 0.8318, 0.1633, 0.0008], ["C", 0.1665, 0.6655, 0.014], ["C", 0.3364, 0.0013, 0.0141], ["C", 0.169, 0.1673, 0.0154], ["C", 0.3356, 0.4984, 0.0141], ["C", 0.5027, 0.8329, 0.0123], ["C", 0.5023, 0.3336, 0.0134], ["C", 0.6683, 0.6671, 0.0136], ["C", 0.8338, 0.9983, 0.0134], ["C", 0.6681, 0.1652, 0.0154], ["C", 0.8327, 0.4991, 0.0139], ["C", 0.0015, 0.8335, 0.0137], ["C", 0.0011, 0.3338, 0.0118], ["Si", 0.166, 0.666, 0.0553], ["Si", 0.334, 0.0001, 0.0555], ["Si", 0.1669, 0.1668, 0.056], ["Si", 0.3337, 0.4993, 0.0554], ["Si", 0.5011, 0.8334, 0.0546], ["Si", 0.5004, 0.3336, 0.0553], ["Si", 0.6667, 0.667, 0.0551], ["Si", 0.8328, 0.9991, 0.0551], ["Si", 0.6668, 0.1661, 0.0561], ["Si", 0.8333, 0.4997, 0.0554], ["Si", 0.0001, 0.8333, 0.0554], ["Si", 0.0003, 0.3337, 0.0546], ["C", 0.1667, 0.5, 0.0691], ["C", 0.3333, 0.8333, 0.0691], ["C", 0.1667, 1.0, 0.0691], ["C", 0.3333, 0.3333, 0.0691], ["C", 0.5, 0.6667, 0.0691], ["C", 0.5, 0.1667, 0.0691], ["C", 0.6667, 0.5, 0.0691], ["C", 0.8333, 0.8333, 0.0691], ["C", 0.6667, 1.0, 0.0691], ["C", 0.8333, 0.3333, 0.0691], ["C", 0.0, 0.6667, 0.0691], ["C", 0.0, 0.1667, 0.0691], ["Si", 0.1667, 0.5, 0.1108], ["Si", 0.3333, 0.8333, 0.1108], ["Si", 0.1667, 1.0, 0.1108], ["Si", 0.3333, 0.3333, 0.1108], ["Si", 0.5, 0.6667, 0.1108], ["Si", 0.5, 0.1667, 0.1108], ["Si", 0.6667, 0.5, 0.1108], ["Si", 0.8333, 0.8333, 0.1108], ["Si", 0.6667, 1.0, 0.1108], ["Si", 0.8333, 0.3333, 0.1108], ["Si", 0.0, 0.6667, 0.1108], ["Si", 0.0, 0.1667, 0.1108], ["C", 0.1667, 0.6667, 0.1247], ["C", 0.3333, 0.0, 0.1247], ["C", 0.1667, 0.1667, 0.1247], ["C", 0.3333, 0.5, 0.1247], ["C", 0.5, 0.8333, 0.1247], ["C", 0.5, 0.3333, 0.1247], ["C", 0.6667, 0.6667, 0.1247], ["C", 0.8333, 0.0, 0.1247], ["C", 0.6667, 0.1667, 0.1247], ["C", 0.8333, 0.5, 0.1247], ["C", 0.0, 0.8333, 0.1247], ["C", 0.0, 0.3333, 0.1247], ["Si", 0.1667, 0.6667, 0.1662], ["Si", 0.3333, 0.0, 0.1662], ["Si", 0.1667, 0.1667, 0.1662], ["Si", 0.3333, 0.5, 0.1662], ["Si", 0.5, 0.8333, 0.1662], ["Si", 0.5, 0.3333, 0.1662], ["Si", 0.6667, 0.6667, 0.1662], ["Si", 0.8333, 0.0, 0.1662], ["Si", 0.6667, 0.1667, 0.1662], ["Si", 0.8333, 0.5, 0.1662], ["Si", 0.0, 0.8333, 0.1662], ["Si", 0.0, 0.3333, 0.1662], ["C", 1.0, 0.5, 0.1799], ["C", 0.1667, 0.8333, 0.1799], ["C", 0.0, 0.0, 0.1799], ["C", 0.1667, 0.3333, 0.1799], ["C", 0.3333, 0.6667, 0.1799], ["C", 0.3333, 0.1667, 0.1799], ["C", 0.5, 0.5, 0.1799], ["C", 0.6667, 0.8333, 0.1799], ["C", 0.5, 1.0, 0.1799], ["C", 0.6667, 0.3333, 0.1799], ["C", 0.8333, 0.6667, 0.1799], ["C", 0.8333, 0.1667, 0.1799], ["Si", 1.0, 0.5, 0.2216], ["Si", 0.1667, 0.8333, 0.2216], ["Si", 0.0, 0.0, 0.2216], ["Si", 0.1667, 0.3333, 0.2216], ["Si", 0.3333, 0.6667, 0.2216], ["Si", 0.3333, 0.1667, 0.2216], ["Si", 0.5, 0.5, 0.2216], ["Si", 0.6667, 0.8333, 0.2216], ["Si", 0.5, 1.0, 0.2216], ["Si", 0.6667, 0.3333, 0.2216], ["Si", 0.8333, 0.6667, 0.2216], ["Si", 0.8333, 0.1667, 0.2216], ["C", 0.1667, 0.6667, 0.2355], ["C", 0.3333, 0.0, 0.2355], ["C", 0.1667, 0.1667, 0.2355], ["C", 0.3333, 0.5, 0.2355], ["C", 0.5, 0.8333, 0.2355], ["C", 0.5, 0.3333, 0.2355], ["C", 0.6667, 0.6667, 0.2355], ["C", 0.8333, 0.0, 0.2355], ["C", 0.6667, 0.1667, 0.2355], ["C", 0.8333, 0.5, 0.2355], ["C", 0.0, 0.8333, 0.2355], ["C", 0.0, 0.3333, 0.2355], ["H", 0.1667, 0.6667, 0.259], ["H", 0.3333, 0.0, 0.259], ["H", 0.1667, 0.1667, 0.259], ["H", 0.3333, 0.5, 0.259], ["H", 0.5, 0.8333, 0.259], ["H", 0.5, 0.3333, 0.259], ["H", 0.6667, 0.6667, 0.259], ["H", 0.8333, 0.0, 0.259], ["H", 0.6667, 0.1667, 0.259], ["H", 0.8333, 0.5, 0.259], ["H", 0.0, 0.8333, 0.259], ["H", 0.0, 0.3333, 0.259], ["O", 0.9969, 0.5175, 0.7907], ["O", 0.445, 0.1536, 0.8703], ["Si", 0.8992, 0.5871, 0.7804], ["Si", 0.29, 0.1292, 0.8037], ["O", 0.3875, 0.874, 0.857], ["Si", 0.9746, 0.9111, 0.7812], ["O", 0.1831, 0.3185, 0.9643], ["O", 0.8464, 0.8264, 0.9065], ["O", 0.1248, 0.0431, 0.7929], ["O", 0.1762, 0.5881, 0.8955], ["N", 0.7279, 0.4841, 0.7937], ["Zr", 0.6495, 0.9562, 0.7743], ["O", 0.3314, 0.0218, 0.8201], ["O", 0.6559, 0.3442, 0.6404], ["O", 0.8906, 0.8898, 0.6936], ["O", 0.3836, 0.8303, 0.9163], ["N", 0.9814, 0.973, 0.6421], ["O", 0.4544, 0.5384, 0.7547], ["O", 0.8286, 0.1844, 0.8606], ["Si", 0.6995, 0.5278, 0.8293], ["O", 0.7891, 0.5872, 0.6897], ["O", 0.5342, 0.6789, 0.8997], ["O", 0.9659, 0.0062, 0.8495], ["O", 0.0299, 0.5163, 0.64], ["O", 0.7703, 0.9793, 0.7349], ["Si", 0.9833, 0.0489, 0.6746], ["O", 0.4699, 0.3648, 0.9013], ["Si", 0.0233, 0.5794, 0.8869], ["Si", 0.4689, 0.0006, 0.6764], ["Zr", 0.8945, 0.1172, 0.8268], ["O", 0.9307, 0.1692, 0.9114], ["O", 0.7967, 0.6945, 0.8403], ["O", 0.3349, 0.8528, 0.6869], ["Si", 0.2576, 0.2288, 0.6592], ["Zr", 0.8128, 0.1868, 0.7185], ["O", 0.4955, 0.5435, 0.6395], ["O", 0.7085, 0.4193, 0.853], ["O", 0.1789, 0.1626, 0.9164], ["Si", 0.364, 0.4289, 0.8315], ["Zr", 0.8623, 0.9843, 0.9349], ["O", 0.5461, 0.6097, 0.6974], ["O", 0.9504, 0.3142, 0.7481], ["O", 0.3347, 0.5245, 0.8082], ["Zr", 0.2083, 0.7046, 0.9409], ["O", 0.3411, 0.6936, 0.6355], ["Si", 0.8857, 0.5714, 0.9425], ["Si", 0.3669, 0.5933, 0.7752], ["O", 0.0419, 0.6558, 0.6946], ["N", 0.0233, 0.0273, 0.9633], ["Si", 0.8424, 0.2313, 0.8948], ["O", 0.4919, 0.15, 0.6904], ["Si", 0.3381, 0.9931, 0.8554], ["Zr", 0.3886, 0.7238, 0.8841], ["Zr", 0.6313, 0.331, 0.8913], ["O", 0.9253, 0.1488, 0.6881], ["Zr", 0.2032, 0.6529, 0.6672], ["Si", 0.67, 0.0068, 0.6503], ["Si", 0.8369, 0.8743, 0.7281], ["O", 0.6488, 0.1365, 0.7517], ["Zr", 0.6079, 0.3597, 0.6822], ["N", 0.6902, 0.827, 0.9589], ["Si", 0.5749, 0.5633, 0.7303], ["O", 0.8921, 0.564, 0.7444], ["O", 0.8421, 0.9387, 0.7911], ["O", 0.6353, 0.0155, 0.6857], ["O", 0.3971, 0.3554, 0.6775], ["O", 0.1871, 0.9731, 0.8699], ["O", 0.7399, 0.5073, 0.9211], ["O", 0.6951, 0.0555, 0.8102], ["O", 0.1383, 0.8079, 0.6396], ["O", 0.4082, 0.2133, 0.7785], ["O", 0.4632, 0.769, 0.7762], ["Si", 0.0462, 0.4077, 0.7766], ["O", 0.6739, 0.309, 0.9652], ["O", 0.7216, 0.7148, 0.7394], ["O", 0.2837, 0.5292, 0.6815], ["O", 0.8132, 0.1483, 0.6378], ["O", 0.9673, 0.758, 0.7884], ["O", 0.3207, 0.6483, 0.9655], ["O", 0.8345, 0.6628, 0.964], ["O", 0.0187, 0.6719, 0.8604], ["O", 0.1829, 0.842, 0.9651], ["O", 0.5346, 0.4968, 0.8306], ["O", 0.2043, 0.5184, 0.7622], ["O", 0.6676, 0.8613, 0.6387], ["O", 0.3231, 0.1545, 0.6382], ["Si", 0.4257, 0.5248, 0.6724], ["Zr", 0.952, 0.829, 0.8682], ["N", 0.5154, 0.0072, 0.64], ["O", 0.8066, 0.3672, 0.7015], ["O", 0.8021, 0.1458, 0.9641], ["O", 0.2955, 0.4171, 0.8635], ["N", 0.9917, 0.5216, 0.9605], ["Zr", 0.2933, 0.2294, 0.8807], ["Si", 0.1822, 0.1736, 0.9517], ["Si", 0.6655, 0.1636, 0.95], ["O", 0.5123, 0.5101, 0.9637], ["O", 0.029, 0.291, 0.8015], ["O", 0.816, 0.6561, 0.6357], ["O", 0.0072, 0.6707, 0.916], ["N", 0.5871, 0.4115, 0.7285], ["N", 0.6835, 0.1842, 0.9133], ["Si", 0.8877, 0.5428, 0.7096], ["O", 0.9854, 0.9261, 0.7455], ["O", 0.3219, 0.1697, 0.9651], ["O", 0.9029, 0.4095, 0.8914], ["Zr", 0.9569, 0.7675, 0.6638], ["Zr", 0.6051, 0.3091, 0.7635], ["Zr", 0.6351, 0.6416, 0.9322], ["O", 0.1881, 0.3081, 0.6395], ["O", 0.1532, 0.1267, 0.6849], ["O", 0.5205, 0.0268, 0.9642], ["O", 0.2945, 0.2497, 0.8271]]}, "definitions": "The barrier for holes is the channel's valence edge less the insulator's, and that for electrons is the insulator's conduction edge less the channel's. By our own rule, the glass's valence edge passes over one filled level for every 20 anions, which in oxides usually puts it 0.2 to 0.7 eV under the highest, and with nitrogen can put it further. Its conduction edge passes over up to as many empty levels that are spread over fewer than ten atoms.", "run_times": ["r²SCAN and HSE06 on the channel's crystal (8 atoms): 8 s on 16 vCPUs (Intel Xeon).", "melt, quench and vibrations of the glass with PET-MAD, 6 runs (110 atoms): 1,999 to 2,077 s each on 4 vCPUs (AMD EPYC).", "r²SCAN relaxation of the glass in the DFT code, 6 runs (110 atoms): 209 to 580 s each on 16 vCPUs (Intel Xeon).", "levels of the glass in the DFT code, once with HSE06 and twice with dielectric-dependent PBE0, 6 runs (110 atoms): 206 to 447 s each on 16 vCPUs (AMD EPYC, Intel Xeon).", "melt and quench of the insulator on the channel with PET-MAD, 10 runs (281 atoms): 1,031 to 1,779 s each on 16 vCPUs (AMD EPYC).", "r²SCAN relaxation of the stack in the DFT code, 10 runs (377 atoms): 197 to 498 s each on 16 vCPUs (AMD EPYC, Intel Xeon)."]}